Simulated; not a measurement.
{"formula": "RbGaBP2O8(OH)", "space_group": "P2_1/c", "property": "effective masses", "method": {"name": "r²SCAN without spin–orbit coupling or phonons, as the bare bands' conductivity masses, averaged over each edge's carriers at 300 K", "program": "The DFT code and BoltzTraP2 26.3.1", "known_error": "We have no test on bands as narrow as its holes', whose masses depend strongly on the functional, and whose real carriers often hop as small polarons, while in our tests the electrons' masses of 12 semiconductors were 8% off HSE06's."}, "notes": ["A carrier's mass is the harmonic mean over directions.", "The distance to the next band is the least at one k-point, among the states within 0.1 eV of the edge.", "Values are capped at 50 mₑ. A heavier mass is only rough, and the interpolation's noise can make it far too light.", "Coordinates of k are in the reciprocal axes of the conventional cell.", "The remaining notes are on the crystal's structure and ground state.", "The gap in r²SCAN is typically 20 to 30% too narrow, by our tests."], "values": {"electron_mass_mₑ": 0.53, "electron_masses_by_direction_mₑ": {"at 3° from the normal to the ab plane": 0.49, "at 3° from a": 0.53, "along b": 0.59}, "electron_density_of_states_mass_mₑ": 0.53, "effective_density_of_conduction_states_at_300_K_per_cm3": 9.6e+18, "conduction_bottom_at": "Γ", "distance_to_the_next_conduction_band_eV": 1.36, "hole_mass_mₑ": 6.1, "hole_masses_by_direction_mₑ": {"along c": 2.2, "along b": "over 50", "normal to the bc plane": "over 50"}, "hole_density_of_states_mass_mₑ": 10, "effective_density_of_valence_states_at_300_K_per_cm3": 8.1e+20, "valence_top_at": "zone-boundary point k = (0.5, 0, 0)", "distance_to_the_next_valence_band_eV": 0.0}, "structure": {"cell": {"a": 9.356, "b": 8.375, "c": 9.569, "beta": 103.07}, "sites": [["Rb", "4e", 0.1898, 0.106, 0.0607], ["Ga", "4e", 0.2039, 0.6548, 0.934], ["H", "4e", 0.3957, 0.0668, 0.5036], ["B", "4e", 0.3339, 0.0553, 0.6979], ["P", "4e", 0.0711, 0.5628, 0.2075], ["P", "4e", 0.4172, 0.7367, 0.7222], ["O", "4e", 0.0782, 0.5136, 0.8035], ["O", "4e", 0.0812, 0.6606, 0.0758], ["O", "4e", 0.1026, 0.6593, 0.3467], ["O", "4e", 0.189, 0.0753, 0.7284], ["O", "4e", 0.3092, 0.0449, 0.5392], ["O", "4e", 0.3494, 0.6278, 0.8164], ["O", "4e", 0.3505, 0.7147, 0.5638], ["O", "4e", 0.4117, 0.5858, 0.2683], ["O", "4e", 0.4151, 0.2003, 0.7494]], "relaxed_in": "r²SCAN", "starting_structure": "a measured one from the Crystallography Open Database"}, "ground_state": {"method": "r²SCAN", "program": "dft", "energy_above_hull_meV_per_atom": 0, "magnetic_order": "none"}, "notes_on_the_results": {"notes": ["Holes, whose edge lies at the zone-boundary point k = (0.5, 0, 0): 2.20 mₑ along c, 56 along b and 61 normal to the bc plane, with a harmonic mean of 6.15. Their density-of-states mass, with all bands and valleys, is 10.2 mₑ. At the edge's own wavevector, the next band lies 0.05 eV lower. Among the states within 0.1 eV of the edge, that vertical distance falls to zero."]}, "run_times": {"this_property": ["r²SCAN single point with band energies, 5 runs (60 atoms, 18 k-points): from 18 s (bands at 28 k-points) to 2.0 min (bands at 320 k-points) on 16 vCPUs (AMD EPYC), summing to 6.0 min.", "BoltzTraP2, band interpolation and Boltzmann transport (60 atoms, 11 bands, 342 irreducible k-points): 3 s on 4 vCPUs (AMD EPYC).", "Together these used 97 vCPU-minutes."]}}